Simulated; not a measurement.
{"property": "charge levels of a point defect", "host": "tetragonal SrTiO₃", "formula": "SrTiO3", "space_group": "I4/mcm", "defect": "a vacancy of O", "symbol": "v_O", "method": "The defects' values and the gaps are calculated by DFT, and not measured. The main ones are the hybrid HSE06's, with r²SCAN's beside them where those were obtained. The program is the DFT code, a plane-wave PAW code, at 420 eV, with one mean-value k-point in each supercell. In every functional the cell is held at r²SCAN's lattice, and the host's sites and the distances between them are r²SCAN's. At each charge r²SCAN relaxed many starts in the small cell (sites, bonds made or broken, spins and random moves), and the best of those in the main cell. HSE06 then relaxed the best few at the charges that might be stable, with further starts where a carrier might settle on one atom. Charged cells have Kumagai and Oba's correction (Phys. Rev. B 89, 195205), by our own code, with the static permittivity. Band edges are the perfect crystal's in the same functional, a hybrid's from a coarse mesh plus r²SCAN's change to a fine one, and they aren't shifted to the measured gap. As a check of the size, r²SCAN's lowest structures were relaxed again in the large cell. There is no spin–orbit coupling, dispersion term or vibrational energy. Each run's spin is collinear and fixed. Open shells with no net spin were tried only on dangling bonds in a covalent crystal, or where some moments had turned over by themselves. Holes on separate anions were mostly tried only with parallel spins, so their net spin is undecided.", "known_error": "Against 60 measured levels of pairs, most of them in Si and none a deep one in an oxide, this method's HSE06 missed by 0.09 eV on average and by at most 0.42, so close levels or spins may be in the wrong order, and 14 of the 60 came out metastable or at or beyond a band's edge. Against 18 measured binding energies HSE06 missed by 0.21 eV on average and by at most 0.74, nearly always binding too strongly. Other functionals' values weren't checked against measurements. Levels in wide-gap oxides and nitrides are probably less sure, since they move with the share of exact exchange. The large cell moved about 95% of r²SCAN's levels and bindings by 0.09 eV or less, though it tends to move a layered host's further. Searching 61 defects again, with three times the random moves, found a lower state in HSE06 for 5 of them, by 0.2 to 0.5 eV, and at 7 of 183 stable charges.", "definitions": "Each charge has the lowest sites, shape and spin that were found for it, so a level may join states on unlike sites. Levels are thermodynamic. Stable charges, structures and unlabelled values are HSE06's. A level at or just beyond an edge is of a localised state, and may lie inside the real gap, above all where HSE06's is too narrow. Another functional's values are for the same charges, from its own valence band, and may lie outside its own gap. They're left out where no such state was obtained in it, or its lowest isn't counted. A state isn't counted if a carrier has over 30% of its weight spread on the far half of the atoms, so shallow, hydrogen-like levels are missing, and such a donor or acceptor shows as charged across the gap. Nor is one in which the host breaks down at an extreme charge, by joining its anions with more holes than the parts bring or by further atoms leaving their sites, though most that have a milder charge's shape do count, as do most pairs with v_O at +2. Such states weren't searched in full. A state's energy is its cell's less the perfect cell's, with its electrons exchanged at the valence band's top and no reservoir for its atoms. Its nearest atoms are in Å from its middle. An atom's moment is the spin in its share of the cell, which can be a neighbour's dangling bond's. A small v is a vacancy.", "notes_with_values_in_HSE06_unless_they_name_another_method": ["Some of these results are doubtful; see the notes after them."], "band_gap_eV": {"HSE06": 3.39, "r2SCAN": 2.31}, "stable_charges_in_HSE06": [2], "charge_transition_levels": [], "states": [{"method": "HSE06", "charge": 2, "stable_for_fermi_levels_eV": [0.0, 3.39], "net_spin_μB": 0, "structure": "A 6-fold site of O is empty.", "energy_eV": {"HSE06": 562.985}, "of_which_Kumagai_Oba_correction_eV": -0.043, "nearest_atoms": ["Ti 0.01 0.00 2.14", "Ti 0.01 0.00 -2.15", "O -1.26 1.34 -1.75", "O -1.27 1.35 1.75", "O -1.28 -1.34 1.78", "O -1.27 -1.35 -1.83", "O 1.40 -1.33 1.75", "O 1.41 -1.33 -1.78", "O 1.41 1.35 1.78", "O 1.42 1.34 -1.80", "Sr -2.82 -0.01 0.01", "Sr -0.01 -2.85 0.02", "Sr 0.01 2.85 0.02", "Sr 2.88 0.01 0.03"]}, {"method": "HSE06", "charge": 1, "stable_for_fermi_levels_eV": null, "net_spin_μB": 1, "structure": "A 6-fold site of O is empty. Its largest moments, in μB, are 0.68 on Ti.", "energy_eV": {"HSE06": 566.582}, "of_which_Kumagai_Oba_correction_eV": -0.023}, {"method": "HSE06", "charge": 0, "stable_for_fermi_levels_eV": null, "net_spin_μB": 2, "structure": "A 6-fold site of O is empty. Its largest moments, in μB, are 0.69 on Ti and 0.66 on Ti.", "energy_eV": {"HSE06": 570.206}, "of_which_Kumagai_Oba_correction_eV": 0}], "search": {"charges_tried": [0, 1, 2], "r2SCAN_relaxations_in_the_small_cell": 157, "r2SCAN_relaxations_in_the_main_cell": 7, "HSE06_relaxations": 9}, "host_crystal": {"lattice": "relaxed in r²SCAN", "primitive_cell_Å": ["-5.5180 0.0000 0.0000", "0.0000 -5.5180 0.0000", "2.7590 2.7590 3.9136"], "atoms_Å": ["Sr 0.0000 -2.7590 1.9568", "Sr -2.7590 0.0000 1.9568", "Ti 0.0000 0.0000 0.0000", "Ti -2.7590 -2.7590 0.0000", "O 0.0001 -0.0001 1.9568", "O -2.7591 -2.7589 1.9568", "O -1.4723 1.2867 3.9136", "O -1.2866 -4.0456 0.0000", "O -4.0456 -4.2313 0.0000", "O -1.4724 -1.2866 0.0000"], "static_permittivity_in_r2SCAN_xx_yy_zz": ["taken as 300, since a polar vibration is very soft", "taken as 300, since a polar vibration is very soft", "taken as 300, since a polar vibration is very soft"], "supercells": {"small": {"atoms": 70, "nearest_image_Å": 9.6}, "main": {"atoms": 130, "nearest_image_Å": 12.3, "matrix": [[-2, 1, 0], [-1, -1, 1], [2, 1, 3]], "k_point": [0.23, -0.23, -0.292]}, "large": {"atoms": 270, "nearest_image_Å": 16.6}}}, "notes_on_the_results": {"notes_with_values_in_HSE06_unless_they_name_another_method": ["This host has a very soft polar vibration, so its defects' energies depend more than most on the cell and the lattice.", "In HSE06 the host traps a hole by itself, 0.29 eV from the band's edge, so a further one that a defect holds no more than 0.05 eV deeper isn't counted."]}, "run_times": ["search of many r²SCAN relaxations, four at a time, in the small cell, 3 runs (69 atoms): 810 to 1,031 s each on 16 vCPUs (AMD EPYC).", "r²SCAN relaxation, in the main cell, 8 runs: 41 to 156 s each on 8 vCPUs (AMD EPYC).", "HSE06 band edges, in the primitive cell (10 atoms): 23 s on 32 vCPUs (AMD EPYC).", "r²SCAN band edges, in the primitive cell, 2 runs (10 atoms): 7 to 30 s each on 32 vCPUs (AMD EPYC).", "HSE06 relaxation, in the main cell, 10 runs: 7 to 29 s each on one H100.", "r²SCAN relaxation, in the large cell, 2 runs: 4 to 8 s each on one H100."]}